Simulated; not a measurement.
{"formula": "Lu5Ge3", "space_group": "P6_3/mcm", "property": "relaxed structure and ground state", "method": {"name": "r²SCAN", "program": "dft", "in_general": "The crystal is relaxed with density functional theory in a plane-wave PAW code, using r²SCAN, a meta-GGA functional, with spin. DFT starts from a learned potential's guess (PET-MAD or PET-OMat) where that lies near the starting structure, and from the starting structure too where the guess goes far. A few collinear magnetic orders are tried wherever a moment survives, and the relaxation keeps the starting symmetry unless such an order lowers it. All this is at 0 K, for perfectly ordered crystals, without zero-point energy, spin–orbit coupling, a Hubbard U or long-range dispersion forces."}, "values": {"volume_Å3_per_atom": 22.76, "density_g_per_cm3": 9.97, "formation_energy_eV_per_atom": -0.871, "cohesive_energy_eV_per_atom": 5.03, "band_gap_eV": 0.0, "magnetic_order": "none"}, "structure": {"cell": {"a": 8.242, "c": 6.189}, "sites": [["Lu", "4d", "1/3", "2/3", 0], ["Lu", "6g", 0.2412, 0, 0.25], ["Ge", "6g", 0.6065, 0, 0.25]], "relaxed_in": "r²SCAN", "starting_structure": "a calculated one from the Materials Project", "before_relaxation": {"space_group": "P6_3/mcm", "cell": {"a": 8.233, "c": 6.204}, "sites": [["Lu", "4d", "1/3", "2/3", 0], ["Lu", "6g", 0.2412, 0, 0.25], ["Ge", "6g", 0.6064, 0, 0.25]]}}, "notes_on_the_results": {"notes": ["Relaxed Lu₅Ge₃: space group P6_3/mcm, 16 atoms in the primitive cell, 22.76 Å³ per atom, 9.97 g/cm³", "Neighbours: Lu1 has 6 Ge at 2.97 Å and 8 Lu (2 at 3.09 and 6 at 3.55 Å). Lu2 has 5 Ge (2 at 2.83, 1 at 3.01 and 2 at 3.34 Å) and 10 Lu (2 at 3.44, 4 at 3.55 and 4 at 3.68 Å). Ge has 9 Lu at 2.83 to 3.34 Å. The shortest Ge–Ge distance is 3.56 Å.", "Formation energy: −0.871 eV per atom, from hcp Lu (space group P6_3/mmc, ferromagnetic in r²SCAN, unlike the real metal; the moments lower it by about 25 meV per atom) and Ge (space group Fd-3m).", "Magnetism: no moments. No lower state came from starting with parallel or opposed spins.", "Band gap (r²SCAN): none, so it is a metal. The density of states at the Fermi level, averaged over about 0.1 eV, is 0.43 per eV per atom."]}, "run_times": {"this_calculation": ["r²SCAN single point, 11 runs: from 28 s (16 atoms, 288 k-points) to 1.8 min (32 atoms, 75 k-points, spin-polarised, light settings) on 4 vCPUs, summing to 10 min.", "r²SCAN relaxation (16 atoms, 150 k-points, 4 steps): 32 s on 4 vCPUs (Intel Xeon 6975P-C).", "r²SCAN single point with band energies (16 atoms, 175 k-points, bands at 78 k-points): 56 s on 4 vCPUs (AMD EPYC).", "Together these used 48 vCPU-minutes."]}}